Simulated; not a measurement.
{"formula": "C17H14ClN3O4", "space_group": "C2/c", "property": "Bader charges", "method": {"name": "r²SCAN+rVV10, with Bader's analysis of the density", "program": "our DFT code", "known_error": "In our tests on over 100 crystals, our DFT code's and VASP's mean charges of an element differed by 0.01 e in the median, and by about 0.3 e at most, in perchlorates, where our DFT code's match a calculation with all the electrons."}, "notes": ["Sites are numbered by element in the order of the structure's list, and are given only where an element's atoms differ by 0.05 e or more.", "A Bader charge is not an oxidation state: in a salt it's usually smaller, and in an alloy it also counts how the atoms share the space.", "Our own script averages the atoms' charges, and gives any maximum of the density on a bond between two like atoms of a non-metal or metalloid to those atoms.", "The remaining notes are on the crystal's structure and ground state.", "In a crystal of molecules, the gap in r²SCAN+rVV10 was typically 35 to 45% narrower than by G₀W₀ in our tests."], "structure": {"cell": {"a": 10.269, "b": 22.914, "c": 6.469, "beta": 99.25}, "sites": [["C", "4e", 0, 0.2439, 0.25], ["C", "8f", 0.0669, 0.1486, 0.7702], ["C", "8f", 0.0712, 0.0407, 0.7722], ["C", "8f", 0.1157, 0.1532, 0.2774], ["C", "8f", 0.1184, 0.2133, 0.2781], ["C", "8f", 0.1385, 0.095, 0.7923], ["C", "8f", 0.1589, 0.4585, 0.1393], ["C", "8f", 0.223, 0.4058, 0.1631], ["C", "8f", 0.2341, 0.49, 0.6638], ["H", "4e", 0, 0.0795, 0.25], ["H", "4e", 0, 0.2911, 0.25], ["H", "8f", 0.0524, 0.4605, 0.1009], ["H", "8f", 0.121, 0.1894, 0.7888], ["H", "8f", 0.2038, 0.1267, 0.2971], ["H", "8f", 0.2128, 0.2352, 0.2957], ["H", "8f", 0.1688, 0.3651, 0.1445], ["H", "8f", 0.1837, 0.4482, 0.6469], ["O", "8f", 0.0574, 0.3643, 0.6042], ["O", "8f", 0.1021, 0.2915, 0.8658], ["N", "4e", 0, 0.1249, 0.25], ["N", "8f", 0.1355, 0.011, 0.2932], ["Cl", "4e", 0, 0.6721, 0.25]], "relaxed_in": "r²SCAN+rVV10", "starting_structure": "a measured one from the Crystallography Open Database"}, "values": {"mean_charges_e": {"C": 0.18, "H": 0.13, "O": -1.06, "N": -1.32, "Cl": 3.3}, "charges_of_unlike_sites_e": {"C1": 0.01, "C2": -0.04, "C3": 0.54, "C4": 0.49, "C5": 0.04, "C6": -0.02, "C7": -0.03, "C8": -0.03, "C9": 0.58, "H1": 0.54, "H2": 0.11, "H3": 0.07, "H4": 0.09, "H5": 0.15, "H6": 0.11, "H7": 0.1, "H8": 0.08, "N1": -1.38, "N2": -1.3}, "mean_basin_volumes_Å3": {"C": 10.2, "H": 5.9, "O": 17.3, "N": 13.6, "Cl": 5.5}}, "ground_state": {"method": "r²SCAN+rVV10", "program": "our DFT code", "energy_above_hull_meV_per_atom": 438, "magnetic_order": "none"}, "notes_on_the_results": {"notes": ["The remaining notes are on the crystal's structure and ground state.", "Its volume ends 8% smaller than in the measured structure from which it began. The calculation leaves out thermal and zero-point expansion."]}, "run_times": {"this_property": ["Our DFT code, r²SCAN+rVV10 single point with Bader charges (78 atoms, 60 k-points): 57 s on 16 vCPUs (Intel Xeon)."]}}